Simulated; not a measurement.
{"formula": "Fr2NaRuF6", "space_group": "Fm-3m", "property": "magnetocrystalline anisotropy and orbital moments", "method": {"name": "r²SCAN with spin–orbit coupling", "program": "dft", "known_error": "Our tests hardly cover such a crystal, and so don't give its error."}, "notes": ["These values belong to the calculated collinear order, which may well not be the real one, and another order would have others.", "With 4d and 5d ions we have set three insulators against measurements, whose sizes are uncertain by a factor of two or three. For SrRu₂O₆ and NaOsO₃ r²SCAN gave the measured easy axis, but a smaller size, by up to about five times, or fifteen with canting left out. For (NH₄)₂ReF₆, with rubidium standing in for its ammonium, it gave about twice the size that a powder's susceptibility suggests, and the other sign.", "The finest k-mesh has 343 points, with a smearing of 0.05 eV.", "The anisotropy is for 0 K, and includes the dipolar energy.", "The remaining notes are on the crystal's structure and ground state.", "Nearly all the compounds of Fr from which the hull is built are copies of like elements' compounds, so a missing competing phase is likelier than usual.", "The magnetic orders were compared without spin–orbit coupling, which is strong on Ru, and can change which is lowest.", "r²SCAN can choose the wrong magnetic order, or give one to a crystal that really has none."], "caution": "Some of these results are doubtful; see the notes after them.", "structure": {"cell": {"a": 8.892}, "sites": [["Fr", "8c", 0.25, 0.25, 0.25], ["Na", "4a", 0, 0, 0], ["Ru", "4b", 0.5, 0.5, 0.5], ["F", "24e", 0.2723, 0, 0]], "relaxed_in": "r²SCAN", "starting_structure": "a guess, made by putting other elements into another crystal's structure, with its cell estimated from like compounds, by learned potentials and a fit to DFT's volumes"}, "values": {"spin_magnetisation_T": 0.07}, "ground_state": {"method": "r²SCAN", "program": "dft", "energy_above_hull_meV_per_atom": 10, "magnetic_order": "ferromagnetic", "kind_of_order_is_decided_in_this_method": false}, "notes_on_the_results": {"notes": ["These values may be far off, even in sign, since it is an insulator whose Ru has 3 of one spin's d orbitals, and 2 of the other's, over 80% full.", "The anisotropy is from self-consistent runs with spin–orbit coupling, since second variation fails for it. In r²SCAN, without the coupling, the spin moments within atomic spheres are Ru 0.64; F 0.03 and −0.01 μB. Without spin–orbit coupling, and on a rough k-mesh, the gap is about 0.8 eV. With the coupling, the narrowest in the self-consistent runs is 0.74 eV.", "The spins come out lying in the plane at right angles to a. Along a they cost 1.46 meV per magnetic atom more, so K = −1.33 MJ/m³. The order has less symmetry than the crystal, and these directions are for one of its domains.", "No orbital moments are given, since they come from second variation, which fails for this crystal.", "The anisotropy field 2|K|/M would be 50.5 T, but no field, magnetic hardness or energy product is given as a value where μ₀M is under 0.2 T.", "The remaining notes are on the crystal's structure and ground state.", "The magnetic order is undecided, since the lowest states are too close to rank with confidence.", "The gap depends on the order: in r²SCAN and on the same k-points, another state, with opposed spins and no net moment, has a gap that is 0.06 eV wider.", "A distortion to a lower symmetry strains the crystal by up to 0.6% and shifts atoms by up to 0.04 Å, which is averaged out in the structure that is given.", "Without a U, the gap in r²SCAN of a compound with moments on an open d shell can be several times too narrow."]}, "run_times": {"this_property": ["r²SCAN single point with force-theorem magnetic anisotropy, stopped by an error (10 atoms, 5×5×5 k-mesh, spin-polarised): 33 s on 16 vCPUs (Intel Xeon).", "r²SCAN single point (10 atoms, 5×5×5 k-mesh, spin-polarised): 39 s on 4 vCPUs (Intel Xeon).", "pymatgen, Ewald sums of magnetic dipoles: 1 s on 4 vCPUs (AMD EPYC).", "r²SCAN+SOC single point, 3 runs (10 atoms, 5×5×5 k-mesh): 3.0 to 4.3 min each on 4 vCPUs (Intel Xeon), summing to 12 min.", "r²SCAN+SOC single point, 3 runs (10 atoms, 7×7×7 k-mesh): 79 s to 2.6 min each on 16 vCPUs (Intel Xeon), summing to 5.9 min.", "Together these used 2.5 vCPU-hours."]}}